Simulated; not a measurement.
{"material": "amorphous SiO₂/largely crystalline HfO₂ with an oxide layer of 75% La and 25% Al", "family": "dipole layers between amorphous silica and largely crystalline hafnia", "design": {"dopant": "La", "codopant": "Al", "share": 25}, "added_cations_1e14_per_cm2": {"Al": 1.81, "La": 5.44}, "method": "Learned potentials made this structure. NEP89 quenched the two films, and PET-MAD relaxed them, and then, with every mass set to 25 u, melted the middle of the stack at 5000 K, held it at 3200 K for 4.5 ps, cooled it to 1400 K in 9 ps and then to 100 K, and relaxed it. r²SCAN at 500 eV (PAW, Γ point, dipole correction) then relaxed it for up to 12 steps, towards 0.12 eV/Å. Atoms tagged 0 stayed where the potentials put them, and those tagged 2 moved as one body. The undoped stacks' and crystalline oxides' values were calculated beforehand in the DFT code, with the same PAW files. A threshold shift is the vacuum step of a blank, which is the same stack with a layer of HfO₂, less this stack's.", "check_against_measurements": "This method missed its check: for six elements, differences between mean shifts were 0.32 V off, where 0.25 was allowed and predicting no change gives 0.44. That supports a large change's direction, and not its size. The other quantities are unchecked. Measured with Al alone, in other stacks: +40 mV for each 10¹⁴/cm² (Suarez-Segovia et al., IEEE Electron Device Letters), and +0.12 V for 0.56 nm of its oxide (Zheng et al., IEEE Transactions on Electron Devices, 2022).", "limits": "There is no silicon channel, gate metal or fixed charge, and the layer was put at the interface by hand. The potentials have no explicit long-range electrostatics. PET-MAD's energies favour large dipoles more than r²SCAN's do, so it probably exaggerates differences between layers. The slab's free faces can set its gap. The melt's height is fixed by an assumed volume for each oxide, which the added thickness mostly repeats.", "note": "This is one small glass. Its step scatters from glass to glass by 0.6 to 1.2 V, depending on the layer, so only the mean of many is a prediction. A state's shares are as the DFT code divides it among the atoms, and another division would give other shares.", "zero_of_the_shifts": "The blank only adds HfO₂ to HfO₂, which should shift nothing, yet its vacuum step lies 0.26 ± 0.05 V from that of the stack with no layer, for an unknown cause. So the zero of these shifts is unsure by about that much, and those from the blank were mostly more negative than the measured ones.", "threshold_shift_of_all_cells_V": {"mean": -0.486, "standard_error": 0.073, "cells": 128, "mean_from_the_stack_with_no_layer": -0.221}, "r2SCAN": {"vacuum_step_hafnia_less_silica_eV": -0.647, "slab_gap_eV": 4.057, "highest_filled_state_shares": {"O": 0.95, "Si": 0.0, "Hf": 0.05, "La": 0.0, "Al": 0.0}, "lowest_empty_state_shares": {"O": 0.09, "Si": 0.0, "Hf": 0.05, "La": 0.86, "Al": 0.0}, "threshold_shift_V": -0.775, "largest_force_left_eV_per_angstrom": 0.113, "dopants": {"Al": {"effective_coordination_number": 4.75, "oxygen_bond_angstrom": 1.87, "share_of_its_oxygens_on_Si": 0.2, "share_of_its_oxygens_on_Hf": 0.7}, "La": {"effective_coordination_number": 5.43, "oxygen_bond_angstrom": 2.456, "share_of_its_oxygens_on_Si": 0.5, "share_of_its_oxygens_on_Hf": 0.5}}, "Si_O_Si_bridges": 41, "oxygens_on_one_Si": 14, "O_O_bonds": 0}, "structure_from_the_learned_potentials": {"cell_angstrom": [10.5, 10.5, 29.0], "elements": "O O Si O O O O O O Si Si O Si Si Si O O O Si O O O Si O O O Si Si O O Si O O O Si O Si O O Si O O O O O Si O Si O Si Si O O Si Si Si O O O O O Si O O O O Si Si O O O O Hf Hf O Hf O O Hf O Hf O O Hf Hf O Hf O Hf O O O O O O Hf O O O O O Hf O Hf O O Hf Hf O O Hf O O O O O O O O O Hf O O O O Hf O O Hf Hf Hf O O Hf O Hf Hf O O O O O Hf O O O La Al O O O La O La La O O La Al O O La O O", "tags": "10000100011111010100010000011110100100011101110110011100100100010010101011121212111122212122221111112211112121212221212212112212111122222222112211111111111111111111", "positions_angstrom": [[5.26, 4.293, 10.026], [2.27, 1.735, 8.242], [4.449, 5.534, 6.045], [8.019, 7.15, 5.052], [8.524, 3.012, 6.277], [0.219, 5.029, 10.385], [5.318, 6.712, 5.304], [0.569, 9.319, 8.492], [6.514, 10.289, 7.542], [3.028, 0.801, 9.405], [3.057, 7.268, 11.616], [5.765, 8.72, 9.561], [10.149, 2.642, 12.548], [10.352, 9.5, 14.533], [6.81, 8.898, 8.36], [9.516, 4.142, 12.898], [5.598, 1.404, 5.679], [8.329, 9.036, 8.992], [6.651, 0.181, 5.944], [6.735, 7.722, 7.25], [9.37, 0.597, 7.696], [3.402, 0.93, 13.134], [8.494, 4.187, 7.389], [1.124, 5.967, 8.168], [9.398, 8.479, 6.743], [2.342, 7.92, 7.021], [1.857, 1.486, 6.655], [9.621, 3.859, 10.039], [4.516, 0.607, 10.139], [2.25, 7.433, 12.985], [7.978, 4.635, 12.258], [7.057, 4.287, 8.09], [4.01, 5.919, 11.68], [2.818, 5.676, 5.951], [5.484, 4.293, 8.434], [1.266, 2.555, 12.853], [4.62, 2.615, 6.177], [8.17, 0.663, 5.508], [8.886, 5.684, 6.973], [5.108, 9.666, 10.721], [1.167, 10.431, 14.406], [3.198, 9.935, 16.484], [1.88, 10.378, 6.423], [3.981, 8.639, 11.444], [9.985, 2.524, 10.916], [1.52, 5.658, 9.679], [4.791, 5.529, 7.64], [3.923, 4.485, 10.912], [6.223, 10.027, 11.812], [1.972, 9.331, 7.656], [1.638, 6.504, 6.701], [8.234, 4.432, 10.634], [9.136, 10.206, 15.429], [7.571, 5.913, 16.371], [9.27, 1.555, 6.373], [6.573, 7.714, 5.63], [2.02, 7.035, 10.378], [0.367, 1.914, 6.096], [4.869, 4.063, 5.445], [6.836, 3.649, 12.754], [4.868, 2.918, 7.779], [9.285, 6.987, 6.091], [3.149, 9.836, 8.648], [8.84, 6.137, 15.438], [9.59, 3.572, 8.417], [6.321, 9.27, 5.158], [2.614, 1.916, 12.146], [9.541, 9.507, 7.999], [2.173, 1.23, 10.727], [3.066, 2.214, 5.857], [2.7, 4.562, 9.841], [0.346, 6.641, 5.7], [5.446, 3.157, 16.759], [8.447, 4.943, 19.788], [10.037, 0.597, 20.252], [3.118, 0.817, 22.41], [6.532, 5.731, 20.246], [8.368, 9.908, 21.932], [4.958, 1.774, 19.641], [6.617, 7.504, 23.945], [9.923, 1.769, 18.219], [5.773, 9.546, 14.459], [10.109, 5.957, 20.302], [10.255, 8.672, 17.437], [10.118, 6.064, 22.422], [3.114, 4.69, 23.895], [8.371, 3.4, 23.518], [5.369, 8.959, 18.11], [4.869, 8.651, 23.516], [1.353, 5.05, 15.253], [1.369, 7.18, 22.129], [4.866, 1.935, 22.125], [4.868, 7.183, 22.127], [3.116, 9.941, 23.878], [2.607, 8.661, 19.461], [8.175, 9.939, 19.804], [3.589, 3.912, 16.888], [7.228, 1.733, 15.452], [0.031, 8.584, 19.533], [5.775, 3.595, 18.899], [10.116, 7.503, 23.945], [3.118, 6.064, 22.422], [3.626, 3.44, 19.968], [1.728, 3.748, 19.961], [8.24, 0.764, 18.186], [9.442, 3.373, 19.296], [6.617, 6.067, 22.419], [3.57, 8.364, 17.673], [10.122, 2.25, 23.938], [1.36, 2.036, 18.969], [8.368, 8.654, 23.517], [6.666, 7.26, 16.461], [8.373, 4.659, 21.939], [1.372, 1.934, 22.12], [1.363, 9.906, 21.931], [6.619, 0.793, 20.295], [6.62, 9.946, 23.888], [3.217, 0.756, 20.275], [4.873, 9.907, 21.933], [10.123, 4.692, 23.896], [1.439, 10.357, 19.746], [3.118, 2.247, 23.945], [10.171, 2.185, 16.275], [0.625, 10.425, 17.769], [4.863, 4.656, 21.939], [4.867, 3.4, 23.52], [4.522, 2.176, 15.216], [6.618, 4.693, 23.89], [2.447, 5.54, 16.712], [6.478, 7.307, 18.617], [1.355, 6.953, 19.64], [2.96, 5.871, 20.383], [8.366, 7.183, 22.128], [10.12, 0.815, 22.412], [6.618, 2.253, 23.941], [1.368, 8.65, 23.516], [6.618, 0.818, 22.413], [3.12, 7.5, 23.948], [10.117, 9.944, 23.887], [8.369, 1.934, 22.125], [5.129, 1.338, 17.747], [8.036, 5.842, 18.028], [1.371, 3.399, 23.518], [1.368, 4.655, 21.937], [7.928, 6.205, 12.631], [1.438, 5.013, 18.51], [2.339, 1.615, 15.799], [8.957, 1.513, 15.18], [8.337, 8.729, 17.953], [4.638, 6.37, 18.536], [1.391, 7.312, 17.651], [3.364, 9.063, 14.312], [9.633, 8.745, 13.285], [5.85, 1.692, 13.396], [10.491, 6.284, 13.921], [0.322, 8.246, 15.495], [7.059, 8.386, 20.143], [7.338, 8.389, 13.171], [4.779, 4.975, 19.809], [6.692, 4.578, 16.14], [3.672, 3.19, 11.873], [6.664, 10.14, 16.574], [9.32, 1.616, 13.452], [3.462, 7.174, 16.032]]}, "structure_after_r2SCAN": {"cell_angstrom": [10.5, 10.5, 29.0], "elements": "O O Si O O O O O O Si Si O Si Si Si O O O Si O O O Si O O O Si Si O O Si O O O Si O Si O O Si O O O O O Si O Si O Si Si O O Si Si Si O O O O O Si O O O O Si Si O O O O Hf Hf O Hf O O Hf O Hf O O Hf Hf O Hf O Hf O O O O O O Hf O O O O O Hf O Hf O O Hf Hf O O Hf O O O O O O O O O Hf O O O O Hf O O Hf Hf Hf O O Hf O Hf Hf O O O O O Hf O O O La Al O O O La O La La O O La Al O O La O O", "tags": "10000100011111010100010000011110100100011101110110011100100100010010101011121212111122212122221111112211112121212221212212112212111122222222112211111111111111111111", "positions_angstrom": [[5.279, 4.332, 10.022], [2.27, 1.735, 8.242], [4.449, 5.534, 6.045], [8.019, 7.15, 5.052], [8.524, 3.012, 6.277], [0.245, 5.083, 10.382], [5.318, 6.712, 5.304], [0.569, 9.319, 8.492], [6.514, 10.289, 7.542], [3.036, 0.806, 9.405], [3.069, 7.343, 11.594], [5.741, 8.723, 9.534], [10.154, 2.781, 12.519], [10.353, 9.73, 14.459], [6.81, 8.898, 8.36], [9.537, 4.288, 12.852], [5.598, 1.404, 5.679], [8.328, 9.034, 8.982], [6.651, 0.181, 5.944], [6.735, 7.722, 7.25], [9.37, 0.597, 7.696], [3.412, 1.054, 13.114], [8.494, 4.187, 7.389], [1.124, 5.967, 8.168], [9.398, 8.479, 6.743], [2.342, 7.92, 7.021], [1.857, 1.486, 6.655], [9.626, 3.934, 10.022], [4.531, 0.622, 10.118], [2.247, 7.537, 12.947], [7.996, 4.78, 12.214], [7.057, 4.287, 8.09], [4.01, 5.987, 11.667], [2.818, 5.676, 5.951], [5.484, 4.293, 8.434], [1.277, 2.696, 12.805], [4.62, 2.615, 6.177], [8.17, 0.663, 5.508], [8.886, 5.684, 6.973], [5.145, 9.695, 10.703], [1.158, 10.67, 14.322], [3.241, 10.228, 16.394], [1.88, 10.378, 6.423], [3.999, 8.706, 11.44], [9.976, 2.608, 10.902], [1.542, 5.708, 9.678], [4.791, 5.529, 7.64], [3.943, 4.556, 10.896], [6.278, 10.049, 11.765], [1.972, 9.331, 7.656], [1.638, 6.504, 6.701], [8.252, 4.557, 10.589], [9.153, 10.439, 15.38], [7.613, 6.222, 16.283], [9.27, 1.555, 6.373], [6.573, 7.714, 5.63], [2.045, 7.099, 10.347], [0.367, 1.914, 6.096], [4.869, 4.063, 5.445], [6.843, 3.805, 12.699], [4.868, 2.918, 7.779], [9.285, 6.987, 6.091], [3.149, 9.836, 8.648], [8.861, 6.438, 15.322], [9.59, 3.572, 8.417], [6.321, 9.27, 5.158], [2.608, 2.015, 12.117], [9.541, 9.507, 7.999], [2.187, 1.275, 10.719], [3.066, 2.214, 5.857], [2.73, 4.622, 9.817], [0.346, 6.641, 5.7], [5.509, 3.437, 16.637], [8.519, 5.256, 19.682], [10.116, 0.939, 20.134], [3.194, 1.155, 22.292], [6.594, 6.057, 20.13], [8.444, 10.247, 21.813], [5.031, 2.104, 19.542], [6.692, 7.842, 23.826], [9.976, 2.077, 18.123], [5.765, 9.853, 14.411], [10.167, 6.281, 20.181], [10.308, 8.974, 17.352], [10.193, 6.402, 22.303], [3.19, 5.028, 23.777], [8.447, 3.738, 23.4], [5.399, 9.245, 18.033], [4.945, 8.99, 23.397], [1.416, 5.292, 15.203], [1.445, 7.519, 22.011], [4.942, 2.273, 22.006], [4.944, 7.521, 22.008], [3.192, 10.279, 23.76], [2.652, 8.994, 19.354], [8.249, 10.24, 19.704], [3.669, 4.205, 16.793], [7.244, 2.018, 15.405], [0.082, 8.901, 19.441], [5.844, 3.9, 18.797], [10.192, 7.841, 23.826], [3.194, 6.402, 22.303], [3.681, 3.772, 19.875], [1.784, 4.028, 19.848], [8.309, 1.063, 18.085], [9.522, 3.696, 19.193], [6.693, 6.405, 22.3], [3.605, 8.658, 17.571], [10.198, 2.588, 23.82], [1.448, 2.351, 18.791], [8.444, 8.992, 23.398], [6.725, 7.583, 16.329], [8.449, 4.997, 21.82], [1.448, 2.272, 22.001], [1.439, 10.244, 21.813], [6.699, 1.126, 20.184], [6.696, 10.284, 23.769], [3.278, 1.103, 20.163], [4.949, 10.245, 21.814], [10.198, 5.031, 23.778], [1.517, 10.683, 19.632], [3.194, 2.585, 23.826], [10.19, 2.467, 16.174], [0.67, 10.727, 17.661], [4.939, 4.995, 21.821], [4.943, 3.738, 23.402], [4.548, 2.465, 15.105], [6.694, 5.031, 23.771], [2.528, 5.828, 16.628], [6.538, 7.627, 18.534], [1.423, 7.263, 19.554], [3.055, 6.23, 20.269], [8.442, 7.521, 22.009], [10.196, 1.153, 22.293], [6.694, 2.591, 23.822], [1.444, 8.988, 23.398], [6.694, 1.156, 22.295], [3.196, 7.839, 23.829], [10.193, 10.282, 23.768], [8.445, 2.272, 22.007], [5.165, 1.64, 17.655], [8.092, 6.158, 17.92], [1.446, 3.737, 23.399], [1.444, 4.993, 21.818], [7.957, 6.351, 12.567], [1.522, 5.314, 18.421], [2.384, 1.881, 15.777], [8.966, 1.751, 15.13], [8.384, 9.015, 17.876], [4.698, 6.663, 18.402], [1.478, 7.618, 17.565], [3.316, 9.287, 14.224], [9.63, 8.948, 13.232], [5.855, 1.823, 13.334], [10.537, 6.471, 13.838], [0.366, 8.49, 15.421], [7.094, 8.718, 20.06], [7.351, 8.49, 13.288], [4.835, 5.295, 19.688], [6.735, 4.89, 16.053], [3.685, 3.263, 11.845], [6.672, 10.428, 16.511], [9.306, 1.763, 13.402], [3.506, 7.476, 15.915]]}, "run_times": ["melt and quench of 2 cells with the learned potential PET-MAD, 64 runs (164 atoms): 2,437 to 4,564 s each on 4 vCPUs (AMD EPYC, Intel Xeon).", "r²SCAN relaxation, 128 runs (164 atoms): 139 to 1,220 s each on 16 vCPUs (AMD EPYC, Intel Xeon).", "HSE06 single point, 4 runs (164 atoms): 522 to 1,167 s each on 16 vCPUs (AMD EPYC, Intel Xeon)."]}